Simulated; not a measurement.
{"formula": "MgSe", "space_group": "R3m", "property": "band gap under pressure", "method": {"name": "r²SCAN+rVV10, from cells of slightly less and more volume with the shape and atoms relaxed, at 0 K", "program": "dft", "known_error": "In our tests of r²SCAN on nine mostly stiff crystals without moments, the gap's dE/d ln V was on average 1.0 eV from the measured one and its dE/dP 7 meV per GPa, though a soft crystal's error per GPa can be many times that."}, "notes": ["The remaining notes are on the crystal's structure and ground state.", "The gap in r²SCAN+rVV10 is typically 20 to 30% too narrow, by our tests."], "structure": {"cell": {"a": 4.202, "c": 30.66}, "sites": [["Mg", "3a", 0, 0, 0], ["Mg", "3a", 0, 0, 0.2218], ["Mg", "3a", 0, 0, 0.4443], ["Se", "3a", 0, 0, 0.0838], ["Se", "3a", 0, 0, 0.3058], ["Se", "3a", 0, 0, 0.5281]], "relaxed_in": "r²SCAN+rVV10", "starting_structure": "a calculated one from the Alexandria database"}, "values": {"gap_slope_with_pressure_meV_per_GPa": 91.9, "gap_slope_with_log_volume_eV": -4.67, "least_direct_gap_slope_with_log_volume_eV": -4.67, "hydrostatic_bulk_modulus_GPa": 50.9}, "measured": ["Measured on MgSe (Fm-3m): bulk modulus 62.8 GPa (powder, energy-dispersive X-ray diffraction under pressure)."], "ground_state": {"method": "r²SCAN+rVV10", "program": "dft", "energy_above_hull_meV_per_atom": 20, "band_gap_eV": 3.33, "magnetic_order": "none"}, "notes_on_the_results": {"notes": ["With 2% less and more volume (steps of 0.02 in ln V), and the shape and atoms relaxed, the pressure changes by +1.06 and −0.98 GPa, which is a bulk modulus of 50.9 GPa. Each 1% of volume changes a by 0.33% and c by 0.34%.", "The r²SCAN+rVV10 gap changes by +94 meV when squeezed and by −93 meV when stretched, so dE/d ln V is −4.67 eV and dE/dP is 91.9 meV per GPa.", "The gap stays direct, so the least direct gap has nearly the same slope.", "The remaining notes are on the crystal's structure and ground state.", "The crystal lies 20 meV per atom above another structure of this formula, a measured one (COD 9008673) in space group Fm-3m."]}, "run_times": {"this_property": ["r²SCAN+rVV10 relaxation in a fixed cell, 5 runs (6 atoms, 338 k-points): from 7 s (1 step) to 12 s (4 steps) on 16 vCPUs (AMD EPYC), summing to 47 s.", "r²SCAN+rVV10 single point with band energies, 3 runs (6 atoms, bands at 34 k-points): from 8 s (64 k-points) to 10 s (100 k-points) on 4 vCPUs (AMD EPYC), summing to 28 s.", "Together these used 14 vCPU-minutes."]}}